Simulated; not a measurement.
{"formula": "C10H8N4O3S", "space_group": "P2_1", "property": "relaxed structure and formation energy", "method": {"name": "r²SCAN+rVV10", "program": "dft", "known_error": "On molecular and organic crystals with hydrogen in our tests, none with a Hubbard U, it put 14 formation energies 0.1 eV per atom below their measured enthalpies, and made volumes 5% too small, on average. Its competing phases and elements may have used any of our builds. Put on one zero, their energies agreed within 0.13 meV per atom in nine of ten, but about one magnetic run in fifty ended in another state."}, "notes": ["The hull is built from a list of measured and predicted phases of these elements, in the same method. Most of those were relaxed by a learned potential and then loosely by DFT, which in a few left the potential's cell as it was.", "The formation energy leaves out zero-point energy, which matters with so much hydrogen, and in our tests those of compounds rich in N–H bonds lay 0.06 to 0.19 eV per atom below their measured enthalpies.", "The cohesive energy is relative to free atoms, and not to free molecules.", "An organic compound can lie far above the hull and still keep, since its bonds change only over high barriers.", "The groups are judged by their atoms' distances, and leave out bonds to metals.", "A label such as C1 counts that element's sites, in the structure's order.", "The formation energy is relative to graphite, H₂ molecules, O₂ molecules, N₂ molecules and orthorhombic S₈.", "Our list of phases has no other structure of this formula, so none was compared.", "In a crystal of molecules, the gap in r²SCAN+rVV10 was typically 35 to 45% narrower than by G₀W₀ in our tests."], "values": {"formation_energy_eV_per_atom": -0.199, "energy_above_hull_meV_per_atom": 245, "cohesive_energy_eV_per_atom": 5.07, "band_gap_eV": 3.47, "gap_is_direct": false, "least_direct_gap_eV": 3.59, "density_g_per_cm3": 1.67, "volume_Å3_per_atom": 10.08, "magnetic_order": "none", "covalent_groups_of_non_metals_per_formula_unit": {"C10H8N4O3S": 1}, "dimensions_of_bonding": 0, "is_polar": true, "nearest_neighbours_Å": {"H–N": 1.02, "C–H": 1.08, "C–O": 1.22, "C–N": 1.32, "N–N": 1.36, "C–C": 1.38, "O–S": 1.44}, "neighbours": {"C1": "3 N (1 at 1.32, 1 at 1.35 and 1 at 1.36 Å)", "C2": "2 N at 1.32 and 1.36 Å (117° apart) and 1 S at 1.77 Å", "C3, C5, C8 and C9": "1 H at 1.08 Å and 2 C at 1.38 to 1.40 Å (C–C–C 118 to 121°)", "C4": "1 N at 1.39 Å and 2 C at 1.39 and 1.41 Å", "C6": "3 C (1 at 1.40, 1 at 1.41 and 1 at 1.47 Å)", "C7": "1 O at 1.22 Å, 1 N at 1.38 Å and 1 C at 1.47 Å", "C10": "3 H at 1.09 Å and 1 S at 1.75 Å", "H1, H3, H4, H5, H6, H7 and H8": "1 C at 1.08 to 1.09 Å", "H2": "1 N at 1.02 Å, facing 1 O at 1.90 Å (N–H···O 165°)", "O1 and O2": "1 S at 1.44 to 1.45 Å", "O3": "1 C at 1.22 Å", "N1": "2 C at 1.32 and 1.36 Å (101° apart)", "N2": "1 C at 1.32 Å and 1 N at 1.36 Å (C–N–N 101°)", "N3": "1 N at 1.36 Å and 2 C at 1.36 and 1.39 Å", "N4": "1 H at 1.02 Å and 2 C at 1.35 and 1.38 Å (C–N–C 123°)", "S": "2 O at 1.44 and 1.45 Å (119° apart) and 2 C at 1.75 and 1.77 Å"}, "lowest_mixture_of_other_formulas": [{"formula": "C", "share_of_atoms": 0.363}, {"formula": "(NH4)2SO4", "space_group": "Pna2_1", "share_of_atoms": 0.268, "formation_energy_eV_per_atom": -0.92, "structure_is_from": "the Materials Project"}, {"formula": "NH4CH2O2N", "space_group": "Ibam", "share_of_atoms": 0.242, "formation_energy_eV_per_atom": -0.731, "structure_is_from": "the Materials Project"}, {"formula": "N2", "space_group": "P4_2/mnm", "share_of_atoms": 0.066, "formation_energy_eV_per_atom": -0.047, "structure_is_from": "the Materials Project"}, {"formula": "(NH4)2S5", "space_group": "P2_1/c", "share_of_atoms": 0.062, "formation_energy_eV_per_atom": -0.3, "structure_is_from": "the Materials Project"}], "energy_above_that_mixture_meV_per_atom": 245}, "structure": {"cell": {"a": 9.493, "b": 4.816, "c": 11.905, "beta": 105.6}, "sites": [["C", "2a", 0.0785, 0, 0.1655], ["C", "2a", 0.1024, 0.3168, 0.7998], ["C", "2a", 0.1376, 0.3829, 0.443], ["C", "2a", 0.1549, 0.2932, 0.3366], ["C", "2a", 0.2311, 0.586, 0.5032], ["C", "2a", 0.2659, 0.3981, 0.2907], ["C", "2a", 0.2855, 0.2969, 0.1793], ["C", "2a", 0.3403, 0.6982, 0.4581], ["C", "2a", 0.3586, 0.6037, 0.3531], ["C", "2a", 0.404, 0.3718, 0.8686], ["H", "2a", 0.0528, 0.2955, 0.4775], ["H", "2a", 0.1977, 0.0254, 0.0447], ["H", "2a", 0.2182, 0.6595, 0.5857], ["H", "2a", 0.3949, 0.4562, 0.9511], ["H", "2a", 0.3899, 0.5328, 0.8023], ["H", "2a", 0.4113, 0.8585, 0.5064], ["H", "2a", 0.445, 0.6821, 0.318], ["H", "2a", 0.5065, 0.2593, 0.8792], ["O", "2a", 0.2649, 0.9287, 0.9129], ["O", "2a", 0.2727, 0.0188, 0.7083], ["O", "2a", 0.3791, 0.3839, 0.135], ["N", "2a", 0.0259, 0.3199, 0.881], ["N", "2a", 0.0548, 0.4763, 0.7074], ["N", "2a", 0.0634, 0.0963, 0.2691], ["N", "2a", 0.1908, 0.0892, 0.1251], ["S", "2a", 0.2661, 0.1235, 0.8202]], "relaxed_in": "r²SCAN+rVV10", "before_relaxation": {"source": "a measured one from the Crystallography Open Database", "space_group": "P2_1", "cell": {"a": 9.622, "b": 4.921, "c": 12.162, "beta": 106.63}, "sites": [["C", "2a", 0.0723, 0, 0.167], ["C", "2a", 0.0984, 0.3022, 0.7971], ["C", "2a", 0.1429, 0.3539, 0.4448], ["C", "2a", 0.1553, 0.2757, 0.3386], ["C", "2a", 0.2349, 0.553, 0.5044], ["C", "2a", 0.2598, 0.3861, 0.2923], ["C", "2a", 0.2743, 0.2962, 0.1801], ["C", "2a", 0.3387, 0.6688, 0.4599], ["C", "2a", 0.3519, 0.5864, 0.3552], ["C", "2a", 0.3965, 0.3358, 0.8707], ["H", "2a", 0.0743, 0.2742, 0.4752], ["H", "2a", 0.177, 0.0519, 0.0548], ["H", "2a", 0.2273, 0.6104, 0.5753], ["H", "2a", 0.3871, 0.4145, 0.9404], ["H", "2a", 0.3909, 0.4764, 0.8149], ["H", "2a", 0.3999, 0.803, 0.5012], ["H", "2a", 0.4222, 0.6643, 0.3262], ["H", "2a", 0.4884, 0.2451, 0.8858], ["O", "2a", 0.2531, 0.9117, 0.9072], ["O", "2a", 0.2627, 0.0046, 0.7086], ["O", "2a", 0.3628, 0.3889, 0.1368], ["N", "2a", 0.0293, 0.3199, 0.8796], ["N", "2a", 0.0494, 0.4508, 0.7045], ["N", "2a", 0.0636, 0.0822, 0.2706], ["N", "2a", 0.1791, 0.0993, 0.1248], ["S", "2a", 0.2571, 0.102, 0.818]]}}, "measured": ["Measured at 294 K: a = 9.622 Å, b = 4.921 Å, c = 12.162 Å and β = 106.63° (Al-Salahi et al., Acta Crystallographica E, 2012; COD 2234938). The relaxed volume is 5.0% smaller. In the measured cell, the relaxed fractional coordinates put every atom but H within 0.20 Å of its measured place, and every H within 0.34 Å. A measured place of H is often rough, above all where it was found with X-rays, which hardly see H and put it too near the atom that it is bonded to."], "notes_on_the_results": {"notes": ["DFT reaches this structure both by itself and after a learned potential has taken the relaxation's first steps. No distortion of lower symmetry was looked for, except any that an order of spins or orbitals brings, so the crystal may be unstable against one.", "The strongest bonds, judged by their lengths, form separate C₁₀H₈O₃N₄S groups, and the shortest contact between those is H–O at 1.90 Å. Between atoms other than H it is O–N at 2.90 Å.", "No moments survive from a start with parallel spins.", "The band gap is indirect, from the zone-boundary point k = (0.5, 0.5, −0.5) to the zone-boundary point k = (0.5, 0, 0). The least direct gap lies at a point near k = (0.08, 0, −0.33). Here k is in the reciprocal axes of the conventional cell."]}, "run_times": {"relaxation_and_ground_state": ["The learned potential PET-MAD, first guess at the structure, which DFT may not use (52 atoms): 33 s on 4 vCPUs (AMD EPYC).", "r²SCAN+rVV10 single point, 2 runs (52 atoms, 18 k-points, spin-polarised): 13 to 15 s each on 16 vCPUs (AMD EPYC).", "r²SCAN+rVV10 relaxation, 4 runs (52 atoms): from 26 s (12 k-points, 12 steps) to 39 s (18 k-points, 15 steps) on 16 vCPUs, summing to 2.0 min.", "r²SCAN+rVV10 single point with band energies, 2 runs (52 atoms, 18 k-points): 25 s (bands at 38 k-points) and 31 s (bands at 74 k-points) on 16 vCPUs (AMD EPYC).", "Together these used 57 vCPU-minutes."]}}